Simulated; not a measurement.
{"formula": "Cu2Mn2O7", "space_group": "C2/c", "property": "electric field gradients and quadrupole couplings", "method": {"name": "r²SCAN+U (U = 3 eV on Cu and 1.7 eV on Mn)", "program": "dft", "known_error": "In our tests on 74 crystals, none a known magnet or with a U, 83 quadrupole couplings lay typically 10% from the measured ones, but small ones can be far off, and in four salts with nearly degenerate d orbitals Fe's Mössbauer splittings were mostly 1.6 to 3 times too large."}, "notes": ["The gradients are for atoms at rest. Vzz is the tensor's principal value of largest size. A coupling is the size of eQVzz/h, for the isotope's tabulated quadrupole moment Q (Stone, IAEA, INDC(NDS)-0833, 2021). A site's number counts its element's sites in the structure's order.", "The gradients are those of the magnetic state, whose order, uneven filling of the orbitals or slight distortion can give a site a gradient or an asymmetry that the structure's symmetry forbids. Where it makes a site's atoms differ, the largest is given. An NQR line leaves out the hyperfine field of that order, which would split it.", "The remaining notes are on the crystal's structure and ground state.", "In our tests on ten oxides and oxychlorides of divalent Cu, the gap in r²SCAN with a U missed measured ones by 0.4 eV on average, and was from 1.0 too narrow to 0.4 too wide.", "r²SCAN+U can choose the wrong magnetic order, or give one to a crystal that really has none.", "Where Cu is beyond divalent, the gap and the moments can be false: r²SCAN with a U gave both to LaCuO₃, whose films are paramagnetic metals (Wang et al., arXiv:2504.07369, 2025)."], "caution": "Some of these results are doubtful; see the notes after them.", "values": {"sites": {"Cu": {"Vzz_1e21_V_per_m2": -15.2, "asymmetry": 0.42, "Vzz_axis": "at 73° to its shortest bond (to O)", "isotope": "63Cu", "quadrupole_coupling_size_MHz": 81.0, "highest_NQR_line_MHz": 41.7}, "Mn": {"Vzz_1e21_V_per_m2": 2.3, "asymmetry": 0.48, "isotope": "55Mn", "quadrupole_coupling_size_MHz": 18.4, "highest_NQR_line_MHz": 5.29}, "O1": {"Vzz_1e21_V_per_m2": 9.38, "asymmetry": 0.45, "isotope": "17O", "quadrupole_coupling_size_MHz": 5.81, "highest_NQR_line_MHz": 1.68}, "O2": {"Vzz_1e21_V_per_m2": 7.38, "asymmetry": 0.79, "isotope": "17O", "quadrupole_coupling_size_MHz": 4.57, "highest_NQR_line_MHz": 1.25}, "O3": {"Vzz_1e21_V_per_m2": -7.35, "asymmetry": 0.98, "isotope": "17O", "quadrupole_coupling_size_MHz": 4.55, "highest_NQR_line_MHz": 1.21}, "O4": {"Vzz_1e21_V_per_m2": 7.05, "asymmetry": 0.36, "isotope": "17O", "quadrupole_coupling_size_MHz": 4.36, "highest_NQR_line_MHz": 1.28}}}, "structure": {"cell": {"a": 7.239, "b": 8.146, "c": 9.927, "beta": 111.17}, "sites": [["Cu", "8f", 0.2074, 0.0704, 0.4908], ["Mn", "8f", 0.2437, 0.2612, 0.7946], ["O", "4e", 0, 0.6751, 0.25], ["O", "8f", 0.1276, 0.0827, 0.1063], ["O", "8f", 0.2177, 0.2538, 0.3654], ["O", "8f", 0.295, 0.0895, 0.8854]], "relaxed_in": "r²SCAN+U (U = 3 eV on Cu and 1.7 eV on Mn)", "starting_structure": "a guess, made by putting other elements into another crystal's structure, and relaxing or resizing it with learned potentials"}, "ground_state": {"method": "r²SCAN+U", "program": "dft", "energy_above_hull_meV_per_atom": 231, "magnetic_order": "antiferromagnetic"}, "notes_on_the_results": {"notes": ["By Löwdin's projections, Cu's d orbitals hold 9.26 electrons, and dxy + dx²−y² − (dxz + dyz)/2 − dz² is −0.60, with z along the axis of Vzz. These counts move charge from anions to cations, so they compare only between sites with like neighbours, and to about 0.03 electron. A positive imbalance makes Vzz more positive, but uneven p orbitals, which aren't counted, often outweigh it.", "Where the asymmetry is near 1, Vzz's sign and axis say little.", "The remaining notes are on the crystal's structure and ground state.", "The electrons with a U may settle in several states, and this is the lowest that a search found in this cell."]}, "run_times": {"this_property": ["r²SCAN+U single point with electric field gradients (44 atoms, 72 k-points, spin-polarised): 66 s on 16 vCPUs (AMD EPYC).", "r²SCAN+U single point (44 atoms, 72 k-points, spin-polarised): 1.7 min on 16 vCPUs (AMD EPYC).", "Together these used 44 vCPU-minutes."]}}